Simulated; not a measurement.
{"formula": "Bi2O3", "space_group": "P1", "property": "refractive index and optical absorption", "method": {"name": "r²SCAN by independent particles, moved to HSE06's gap, without excitons, local fields, phonons or spin–orbit coupling", "program": "dft", "known_error": "In our tests on 54 crystals with direct gaps over 1.2 eV, it missed the refractive index measured below the gap by 3% on average, while Abbe numbers were about a quarter too high, and absorption near the edge was often only half the measured."}, "notes": ["If p, d or f levels of Bi form a band edge, spin–orbit coupling mixes them, which can brighten a weak or forbidden transition, though not one that parity forbids, and can shrink the spread between polarisations.", "The onsets share the error of HSE06's gap. In our tests on 56 compounds of Tl, Pb or Bi, HSE06 without spin–orbit coupling missed the measured gap by 0.5 eV on average, and was usually too wide.", "Coordinates of k are in the reciprocal axes of the conventional cell.", "The remaining notes are on the crystal's structure and ground state.", "With spin–orbit coupling a gap in r²SCAN is usually too narrow, so it needn't be nearer the real one than the gap without."], "caution": "Some of these results are doubtful; see the notes after them.", "values": {"refractive_index_at_long_wavelengths": 2.4, "electronic_permittivity": 5.75, "refractive_index_at_589_nm": 2.55, "refractive_index_at_589_nm_by_polarisation": {"at 43° from c": 2.49, "at 23° from a": 2.57, "at 53° from c": 2.6}, "birefringence_at_long_wavelengths": 0.07, "birefringence_at_589_nm": 0.108, "abbe_number": null, "onset_of_direct_absorption_at_1_per_μm_eV": 2.68, "onset_above_band_gap_eV": 0.04, "onset_of_direct_absorption_at_10_per_μm_eV": 3.27, "direct_absorption_at_589_nm_per_μm": 0, "efficiency_of_an_ideal_solar_cell_0.5_μm_thick_by_direct_absorption_percent": 8.7}, "measured": ["Measured on Bi2O3 (cubic): refractive index 2.42 (at 589 nm).", "Measured on Bi2O3 (P21/c): refractive index 2.45 (at 589 nm).", "Measured on Bi2O3 (monoclinic, P21/c): refractive index 2.45 (at 589 nm, only one index listed)."], "structure": {"cell": {"a": 7.165, "b": 7.525, "c": 7.551, "alpha": 65.29, "beta": 89.68, "gamma": 71.59}, "sites": [["Bi", "1a", 0, 0, 0], ["Bi", "1a", -0.0019, 0.0253, 0.4974], ["Bi", "1a", 0.0115, 0.4973, 0.0149], ["Bi", "1a", 0.4852, 0.071, 0.212], ["Bi", "1a", 0.4893, 0.5371, 0.2527], ["Bi", "1a", 0.508, 0.9629, 0.7913], ["Bi", "1a", 0.5071, 0.5053, 0.7487], ["Bi", "1a", 0.9965, 0.5371, 0.5259], ["O", "1a", 0.0101, 0.8626, 0.3144], ["O", "1a", 0.1405, 0.1905, 0.2673], ["O", "1a", 0.315, 0.8305, 0.6729], ["O", "1a", 0.3257, 0.4241, 0.593], ["O", "1a", 0.3335, 0.9748, 0.0143], ["O", "1a", 0.3386, 0.3949, 0.0014], ["O", "1a", 0.6512, 0.6066, 0.4304], ["O", "1a", 0.6522, 0.6433, 0.0012], ["O", "1a", 0.6726, 0.0823, 0.9727], ["O", "1a", 0.6757, 0.227, 0.3258], ["O", "1a", 0.9298, 0.7175, 0.6805], ["O", "1a", 0.9528, 0.3237, 0.8712]], "relaxed_in": "r²SCAN", "starting_structure": "a calculated one from the Alexandria database"}, "ground_state": {"method": "r²SCAN", "program": "dft", "energy_above_hull_meV_per_atom": 51, "magnetic_order": "none"}, "notes_on_the_results": {"notes": ["Every transition is moved up by 0.55 eV, which makes the least direct gap 2.66 eV, as in HSE06. That is also its band gap, to within 0.02 eV.", "The transition across r²SCAN's least direct gap, at a point near k = (0.41, −0.06, 0.09), is weak: its Kane energy 2|p|²/m is 0.47 eV, as a mean over polarisations. The first transition at that point whose mean Kane energy is 1 eV or more lies 1.99 eV higher.", "Some polarisation reaches 1 per μm at 2.66 eV, and at 3.00 eV all of them do, a spread of 0.34 eV. The first polarisation lies at 42° from c and the last at 21° from b, 90° apart.", "Up to 10 eV, the mean ε₂, smoothed by 0.1 eV, has a peak of 7.5 at 5.1 eV.", "The mean index rises by 0.1633 from 656 to 486 nm, for an Abbe number of 9.5, which doesn't count, since the crystal absorbs at or near those wavelengths.", "Sunlight (AM1.5G) offers 4.6 mA/cm² above the band gap of 2.64 eV, of which a film 500 nm thick on a mirror, with no reflection at its front, absorbs 4.1. With only the radiative loss of a perfect absorber with that gap, a film's efficiency would be 8.7%.", "Spin–orbit coupling, which is left out, narrows the least direct gap by 0.31 eV, and may move the onsets by as much. A solar cell's efficiency could be far from this one.", "The remaining notes are on the crystal's structure and ground state.", "The crystal lies 51 meV per atom above another structure of this formula, a measured one (COD 1526458) in space group P2_1/c.", "Without spin–orbit coupling, a wide gap in r²SCAN of an oxide of Bi is typically within about 10% of the measured edge of absorption."]}, "run_times": {"this_property": ["HSE06 single point with band energies (20 atoms, 36 k-points, bands at 8 k-points): 97 s on 16 vCPUs (Intel Xeon).", "r²SCAN single point with independent-particle optics (20 atoms, 48 k-points, 166 bands, k·p interpolation between the k-points): 99 s on 16 vCPUs (Intel Xeon).", "r²SCAN single point with independent-particle optics (20 atoms, 48 k-points, 1 k-point for the optics, 31 empty bands): 33 s on 16 vCPUs (Intel Xeon).", "Together these used 61 vCPU-minutes."]}}